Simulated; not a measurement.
{"material": "amorphous SiO₂/largely crystalline HfO₂ with an oxide layer of 75% Ce and 25% Sr", "family": "dipole layers between amorphous silica and largely crystalline hafnia", "design": {"dopant": "Sr", "codopant": "Ce", "share": 75}, "added_cations_1e14_per_cm2": {"Ce": 5.44, "Sr": 1.81}, "method": "Learned potentials made this structure. NEP89 quenched the two films, and PET-MAD relaxed them, and then, with every mass set to 25 u, melted the middle of the stack at 5000 K, held it at 3200 K for 4.5 ps, cooled it to 1400 K in 9 ps and then to 100 K, and relaxed it. r²SCAN at 500 eV (PAW, Γ point, dipole correction) then relaxed it for up to 12 steps, towards 0.12 eV/Å. Atoms tagged 0 stayed where the potentials put them, and those tagged 2 moved as one body. The undoped stacks' and crystalline oxides' values were calculated beforehand in the DFT code, with the same PAW files. A threshold shift is the vacuum step of a blank, which is the same stack with a layer of HfO₂, less this stack's.", "check_against_measurements": "This method missed its check: for six elements, differences between mean shifts were 0.32 V off, where 0.25 was allowed and predicting no change gives 0.44. That supports a large change's direction, and not its size. The other quantities are unchecked. No measured shift was compared for Ce. Measured with Sr alone, in other stacks: the most negative of five caps of unknown dose (Kirsch et al., Applied Physics Letters, 2008), whose shifts were 0.25 to 0.6 V in size (Sivasubramani et al., VLSI Symposium 2007).", "limits": "There is no silicon channel, gate metal or fixed charge, and the layer was put at the interface by hand. The potentials have no explicit long-range electrostatics. PET-MAD's energies favour large dipoles more than r²SCAN's do, so it probably exaggerates differences between layers. The slab's free faces can set its gap. The melt's height is fixed by an assumed volume for each oxide, which the added thickness mostly repeats.", "note": "This is one small glass. Its step scatters from glass to glass by 0.6 to 1.2 V, depending on the layer, so only the mean of many is a prediction. A state's shares are as the DFT code divides it among the atoms, and another division would give other shares.", "zero_of_the_shifts": "The blank only adds HfO₂ to HfO₂, which should shift nothing, yet its vacuum step lies 0.26 ± 0.05 V from that of the stack with no layer, for an unknown cause. So the zero of these shifts is unsure by about that much, and those from the blank were mostly more negative than the measured ones.", "threshold_shift_of_all_cells_V": {"mean": -0.599, "standard_error": 0.063, "cells": 122, "mean_from_the_stack_with_no_layer": -0.347}, "r2SCAN": {"vacuum_step_hafnia_less_silica_eV": -1.475, "slab_gap_eV": 1.09, "highest_filled_state_shares": {"Si": 0.05, "O": 0.94, "Hf": 0.0, "Ce": 0.0, "Sr": 0.01}, "lowest_empty_state_shares": {"Si": 0.0, "O": 0.03, "Hf": 0.0, "Ce": 0.96, "Sr": 0.0}, "threshold_shift_V": -0.126, "largest_force_left_eV_per_angstrom": 0.108, "dopants": {"Ce": {"effective_coordination_number": 5.09, "oxygen_bond_angstrom": 2.244, "share_of_its_oxygens_on_Si": 0.4, "share_of_its_oxygens_on_Hf": 0.48}, "Sr": {"effective_coordination_number": 5.26, "oxygen_bond_angstrom": 2.553, "share_of_its_oxygens_on_Si": 0.55, "share_of_its_oxygens_on_Hf": 0.27}}, "Si_O_Si_bridges": 42, "oxygens_on_one_Si": 12, "O_O_bonds": 0}, "structure_from_the_learned_potentials": {"cell_angstrom": [10.5, 10.5, 29.0], "elements": "Si Si Si Si O Si O O O O O O O O Si O Si O O O O Si Si O Si O Si Si O Si O Si O O Si O O Si Si O Si O O O Si O Si O O O O O O O O Si O O O Si O O O O O O Si O O O Si O O O O Hf Hf Hf O O Hf O Hf O Hf O O Hf O O Hf Hf O O Hf Hf O O Hf Hf O O O O Hf O O Hf O Hf O O Hf O O O O O O O Hf O O O O Hf Hf O O O O O Hf Hf O O O O O O O O Hf Hf O O O O O O O Ce Ce O Ce O O Sr Ce O Sr O O Ce Ce O", "tags": "1011010101001010100110011001000000101001000111001101111100101101010111101222222221111221111221211111112211122121212122121112112122111222121222221111111111111111111111", "positions_angstrom": [[9.396, 3.076, 13.677], [0.029, 0.477, 6.122], [5.274, 1.237, 10.824], [1.382, 0.886, 9.716], [0.359, 4.674, 5.483], [9.951, 3.261, 10.541], [9.82, 3.483, 7.505], [6.745, 0.619, 11.161], [0.684, 6.24, 7.693], [7.042, 8.608, 11.34], [0.181, 1.954, 5.471], [3.672, 9.9, 7.774], [0.381, 6.975, 10.257], [10.15, 7.222, 5.494], [4.717, 3.795, 9.41], [7.643, 7.976, 5.572], [10.43, 5.882, 9.113], [6.54, 6.491, 7.37], [8.519, 3.264, 5.202], [6.431, 9.834, 8.813], [2.181, 8.344, 11.861], [5.299, 6.483, 8.382], [2.772, 0.63, 7.173], [4.496, 1.661, 12.172], [7.212, 9.752, 10.29], [7.267, 3.893, 7.424], [9.726, 9.904, 8.643], [3.258, 4.512, 11.84], [4.418, 3.445, 7.874], [9.18, 8.419, 5.999], [9.658, 9.838, 5.323], [4.358, 3.107, 6.303], [4.987, 6.878, 5.291], [2.139, 1.494, 8.401], [1.318, 6.921, 11.628], [1.559, 10.446, 6.331], [0.497, 6.652, 13.007], [0.732, 6.16, 6.063], [6.57, 6.749, 5.782], [4.892, 7.899, 9.108], [3.713, 6.039, 5.954], [9.44, 8.628, 7.618], [3.912, 6.239, 7.558], [5.597, 2.546, 9.944], [4.818, 9.509, 8.898], [2.201, 3.85, 12.892], [8.556, 4.02, 8.379], [9.779, 0.637, 7.567], [4.422, 0.032, 10.112], [5.272, 1.242, 14.501], [2.232, 6.563, 5.561], [0.173, 1.846, 10.245], [5.461, 5.255, 9.438], [9.686, 3.408, 12.1], [8.513, 3.212, 9.764], [3.035, 8.52, 13.264], [7.074, 5.351, 5.131], [8.817, 5.601, 8.702], [6.178, 5.78, 18.05], [9.993, 3.36, 5.894], [3.892, 6.49, 16.631], [0.327, 4.472, 9.885], [3.708, 4.437, 5.606], [0.717, 9.94, 9.304], [3.584, 1.677, 6.214], [2.586, 5.937, 11.438], [7.146, 3.866, 5.8], [3.415, 3.798, 10.372], [2.107, 0.631, 11.128], [8.754, 10.043, 9.878], [4.06, 0.814, 13.531], [5.812, 2.971, 5.57], [9.409, 0.377, 18.202], [0.663, 6.719, 23.816], [7.666, 6.719, 23.809], [4.166, 0.1, 22.338], [5.915, 2.765, 23.439], [7.665, 0.102, 22.34], [5.915, 4.235, 22.046], [9.418, 6.764, 21.853], [9.414, 2.764, 23.445], [7.736, 0.365, 20.212], [4.262, 9.606, 18.348], [9.34, 5.651, 18.172], [0.578, 9.476, 18.468], [5.916, 6.763, 21.853], [9.416, 4.235, 22.054], [2.522, 8.078, 16.063], [0.674, 8.058, 19.932], [3.946, 2.819, 19.34], [7.702, 9.591, 18.662], [7.666, 5.35, 22.336], [7.661, 3.912, 23.866], [9.294, 3.134, 18.13], [0.666, 5.352, 22.341], [7.673, 4.323, 18.571], [6.086, 8.375, 18.053], [4.245, 5.67, 20.166], [0.489, 4.41, 18.351], [2.419, 1.582, 19.776], [1.447, 3.662, 16.732], [7.614, 2.866, 20.007], [2.412, 1.516, 21.856], [2.414, 9.488, 22.055], [9.41, 1.75, 19.685], [0.636, 0.329, 20.183], [2.386, 0.41, 18.141], [0.663, 0.102, 22.341], [5.917, 1.512, 21.856], [5.907, 6.967, 19.721], [2.412, 6.766, 21.858], [6.086, 3.173, 17.992], [4.165, 5.351, 22.337], [7.652, 5.58, 20.203], [4.167, 6.717, 23.811], [9.317, 8.377, 18.206], [9.414, 9.487, 22.05], [4.166, 3.91, 23.864], [4.225, 8.169, 19.807], [5.916, 9.484, 22.049], [5.814, 1.853, 19.618], [0.73, 9.295, 16.428], [5.963, 0.366, 18.284], [0.665, 1.47, 23.816], [3.585, 7.326, 14.194], [9.408, 6.967, 19.744], [2.415, 2.764, 23.441], [7.637, 8.136, 20.072], [7.664, 9.161, 23.866], [0.662, 9.162, 23.867], [2.396, 8.307, 18.145], [9.656, 9.415, 13.312], [2.476, 6.916, 19.749], [2.414, 8.014, 23.443], [4.166, 9.159, 23.865], [0.665, 3.912, 23.869], [0.545, 5.558, 20.211], [7.665, 1.469, 23.815], [4.164, 0.389, 20.181], [4.164, 1.468, 23.81], [2.415, 4.237, 22.052], [9.415, 1.515, 21.859], [5.916, 8.013, 23.439], [9.414, 8.013, 23.439], [7.801, 2.982, 13.914], [1.027, 6.637, 15.76], [10.149, 1.634, 13.988], [2.278, 5.466, 18.401], [3.952, 3.832, 15.588], [1.809, 9.075, 14.23], [0.813, 2.827, 19.6], [0.779, 0.237, 12.723], [5.859, 7.195, 15.973], [4.695, 4.574, 12.602], [5.697, 3.546, 14.225], [2.542, 1.123, 13.98], [10.172, 4.183, 14.566], [7.093, 9.852, 13.395], [1.718, 4.809, 14.74], [4.176, 9.208, 16.363], [1.201, 1.327, 16.037], [4.182, 9.694, 13.133], [6.345, 5.344, 15.255], [4.166, 4.475, 17.652], [9.966, 7.898, 14.743], [7.76, 8.099, 15.149]]}, "structure_after_r2SCAN": {"cell_angstrom": [10.5, 10.5, 29.0], "elements": "Si Si Si Si O Si O O O O O O O O Si O Si O O O O Si Si O Si O Si Si O Si O Si O O Si O O Si Si O Si O O O Si O Si O O O O O O O O Si O O O Si O O O O O O Si O O O Si O O O O Hf Hf Hf O O Hf O Hf O Hf O O Hf O O Hf Hf O O Hf Hf O O Hf Hf O O O O Hf O O Hf O Hf O O Hf O O O O O O O Hf O O O O Hf Hf O O O O O Hf Hf O O O O O O O O Hf Hf O O O O O O O Ce Ce O Ce O O Sr Ce O Sr O O Ce Ce O", "tags": "1011010101001010100110011001000000101001000111001101111100101101010111101222222221111221111221211111112211122121212122121112112122111222121222221111111111111111111111", "positions_angstrom": [[9.321, 3.071, 13.614], [0.029, 0.477, 6.122], [5.263, 1.262, 10.816], [1.379, 0.906, 9.714], [0.359, 4.674, 5.483], [9.937, 3.279, 10.532], [9.82, 3.483, 7.505], [6.745, 0.668, 11.143], [0.684, 6.24, 7.693], [7.029, 8.664, 11.376], [0.181, 1.954, 5.471], [3.672, 9.9, 7.774], [0.31, 7.038, 10.17], [10.15, 7.222, 5.494], [4.69, 3.818, 9.399], [7.643, 7.976, 5.572], [10.412, 5.886, 9.085], [6.54, 6.491, 7.37], [8.519, 3.264, 5.202], [6.43, 9.848, 8.82], [2.154, 8.341, 11.727], [5.299, 6.483, 8.382], [2.772, 0.63, 7.173], [4.481, 1.678, 12.177], [7.208, 9.781, 10.297], [7.267, 3.893, 7.424], [9.726, 9.904, 8.643], [3.104, 4.472, 11.734], [4.418, 3.445, 7.874], [9.18, 8.419, 5.999], [9.658, 9.838, 5.323], [4.358, 3.107, 6.303], [4.987, 6.878, 5.291], [2.139, 1.494, 8.401], [1.229, 6.961, 11.529], [1.559, 10.446, 6.331], [0.323, 6.754, 12.852], [0.732, 6.16, 6.063], [6.57, 6.749, 5.782], [4.9, 7.905, 9.105], [3.713, 6.039, 5.954], [9.44, 8.628, 7.618], [3.912, 6.239, 7.558], [5.572, 2.597, 9.98], [4.82, 9.515, 8.897], [2.03, 3.746, 12.718], [8.556, 4.02, 8.379], [9.779, 0.637, 7.567], [4.427, 0.052, 10.105], [5.228, 1.173, 14.472], [2.232, 6.563, 5.561], [0.188, 1.867, 10.288], [5.445, 5.266, 9.451], [9.6, 3.486, 12.065], [8.51, 3.19, 9.744], [3.033, 8.499, 13.115], [7.074, 5.351, 5.131], [8.817, 5.601, 8.702], [6.054, 5.623, 17.826], [9.993, 3.36, 5.894], [3.799, 6.382, 16.438], [0.313, 4.492, 9.881], [3.708, 4.437, 5.606], [0.708, 9.96, 9.324], [3.584, 1.677, 6.214], [2.435, 5.906, 11.388], [7.146, 3.866, 5.8], [3.322, 3.802, 10.263], [2.131, 0.64, 11.112], [8.752, 10.056, 9.88], [4.009, 0.777, 13.5], [5.812, 2.971, 5.57], [9.316, 0.216, 17.942], [0.54, 6.539, 23.569], [7.543, 6.538, 23.562], [4.043, -0.08, 22.092], [5.792, 2.584, 23.192], [7.542, -0.078, 22.093], [5.792, 4.055, 21.799], [9.295, 6.583, 21.606], [9.292, 2.584, 23.199], [7.625, 0.199, 19.956], [4.154, 9.456, 18.147], [9.228, 5.484, 17.926], [0.465, 9.291, 18.28], [5.794, 6.582, 21.606], [9.293, 4.055, 21.808], [2.43, 7.955, 15.859], [0.556, 7.873, 19.717], [3.83, 2.658, 19.122], [7.587, 9.415, 18.42], [7.543, 5.169, 22.089], [7.538, 3.732, 23.619], [9.187, 2.959, 17.888], [0.543, 5.171, 22.095], [7.558, 4.156, 18.317], [5.958, 8.222, 17.833], [4.126, 5.49, 19.891], [0.37, 4.246, 18.156], [2.303, 1.42, 19.547], [1.381, 3.443, 16.574], [7.502, 2.706, 19.757], [2.289, 1.335, 21.61], [2.291, 9.308, 21.808], [9.287, 1.573, 19.444], [0.514, 0.151, 19.944], [2.255, 0.246, 17.917], [0.54, -0.078, 22.095], [5.794, 1.332, 21.609], [5.795, 6.81, 19.488], [2.289, 6.586, 21.611], [5.961, 3.017, 17.76], [4.043, 5.17, 22.09], [7.54, 5.41, 19.953], [4.044, 6.536, 23.565], [9.209, 8.205, 17.99], [9.292, 9.306, 21.803], [4.043, 3.729, 23.618], [4.105, 8.001, 19.591], [5.793, 9.304, 21.802], [5.706, 1.686, 19.385], [0.574, 9.093, 16.209], [5.854, 0.215, 18.051], [0.542, 1.289, 23.57], [3.586, 7.291, 14.015], [9.279, 6.792, 19.508], [2.292, 2.584, 23.195], [7.517, 7.976, 19.834], [7.541, 8.98, 23.62], [0.539, 8.982, 23.62], [2.28, 8.169, 17.932], [9.624, 9.468, 13.363], [2.364, 6.76, 19.51], [2.291, 7.834, 23.196], [4.043, 8.979, 23.619], [0.543, 3.732, 23.622], [0.419, 5.371, 19.965], [7.543, 1.289, 23.569], [4.043, 0.222, 19.936], [4.042, 1.287, 23.564], [2.292, 4.056, 21.806], [9.292, 1.335, 21.612], [5.793, 7.832, 23.192], [9.291, 7.833, 23.192], [7.739, 2.829, 13.839], [1.001, 6.495, 15.527], [10.137, 1.653, 13.858], [2.144, 5.33, 18.143], [3.825, 3.757, 15.398], [1.805, 9.034, 14.089], [0.689, 2.652, 19.378], [0.779, 0.193, 12.668], [5.724, 7.097, 15.735], [4.515, 4.561, 12.526], [5.614, 3.473, 14.051], [2.493, 1.087, 13.96], [10.034, 4.185, 14.545], [7.099, 9.988, 13.409], [1.688, 4.579, 14.668], [4.078, 9.096, 16.155], [0.933, 1.151, 15.962], [4.145, 9.698, 13.009], [6.29, 5.192, 15.113], [4.076, 4.34, 17.497], [9.845, 7.77, 14.625], [7.636, 8.053, 15.017]]}, "run_times": ["melt and quench of 2 cells with the learned potential PET-MAD, 64 runs (166 atoms): 2,033 to 5,588 s each on 4 vCPUs (AMD EPYC, Intel Xeon).", "r²SCAN relaxation, 128 runs (166 atoms): 487 to 14,001 s each on 16 vCPUs (AMD EPYC, Intel Xeon).", "HSE06 single point, 4 runs (166 atoms): 531 to 1,068 s each on 16 vCPUs (AMD EPYC, Intel Xeon)."]}